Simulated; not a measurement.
{"formula": "Ag4Ga3Al", "space_group": "C2/m", "property": "orbital make-up of the electronic states", "method": {"name": "r²SCAN, with Löwdin's projections of the states", "program": "our DFT code", "known_error": "In our tests on 61 crystals, our DFT code and VASP agreed within 0.05 eV on a centre and 1 point on a share nine times in ten, but another choice of orbitals often changes a share by 10 to 60% of itself, and typically moves a centre by 0.1 eV, or by 0.3 for an early metal's d and 0.7 for a metal's p."}, "notes": ["Our DFT code projects the states on free atoms' orbitals, made orthogonal by Löwdin's method, and our own script averages over energy, so counts and shares are approximate.", "A shell's centre is the mean energy of the middle 80% of its filled states, over all its element's atoms, and its marks are the means around their 10% and 90% points. Its count includes its share of the bonds, so a formally empty shell has one too.", "Energies are from the Fermi level, and states are counted down to −12 eV, or −17 for Ga 4s, Ga 4p and Al 3p. A shell may have gaps between its marks, so its centre is a mean and needn't be a level. Weight in a distant band can pull a mark far out, and the centre too.", "Densities of states are of both spins, and are converged to about 5%, except beside narrow peaks and in dips. Those at the Fermi level are averaged over about 0.1 eV, so beside a steep edge they take in its tail.", "The rest of the states lies in shells that aren't named, such as most elements' outer s, or in no orbital, as between the atoms. Most metals' empty p shells aren't projected on, so their neighbours' counts and shares take in part of that weight."], "structure": {"cell": {"a": 18.598, "b": 3.008, "c": 5.031, "beta": 106.11}, "sites": [["Ag", "4i", 0.1225, 0, 0.7961], ["Ag", "4i", 0.375, 0, 0.6971], ["Ga", "2a", 0, 0, 0], ["Ga", "4i", 0.25, 0, 0.2471], ["Al", "2d", 0, 0.5, 0.5]], "relaxed_in": "r²SCAN", "starting_structure": "a calculated one from the Alexandria database"}, "values": {"filled_shells": {"Ag 4d": {"electrons_per_atom": 9.8, "centre_eV": -5.44, "lower_mark_eV": -6.6, "upper_mark_eV": -4.1}, "Ga 4s": {"electrons_per_atom": 1.3, "centre_eV": -6.09, "lower_mark_eV": -9.8, "upper_mark_eV": -1.2}, "Ga 4p": {"electrons_per_atom": 2.3, "centre_eV": -3.93, "lower_mark_eV": -8.3, "upper_mark_eV": -0.6}, "Al 3p": {"electrons_per_atom": 2.3, "centre_eV": -4.15, "lower_mark_eV": -8.4, "upper_mark_eV": -0.7}}, "states_at_the_fermi_level_per_eV_per_atom": 0.3, "mean_states_per_eV_per_atom_in_ranges_from_the_fermi_level": {"−1.5 to 0 eV": 0.32, "−0.3 to 0 eV": 0.3, "0 to 0.3 eV": 0.3, "0 to 1.5 eV": 0.3}, "shares_at_the_fermi_level_percent": {"Ga 4p": 42, "Ga 4s": 15, "Al 3p": 13, "Ag 4d": 10, "the rest": 21}, "states_at_the_fermi_level_per_eV_per_atom_of_its_element": {"Ag 4d": 0.057, "Ga 4s": 0.12, "Ga 4p": 0.34, "Al 3p": 0.3}}, "ground_state": {"method": "r²SCAN", "program": "our DFT code", "energy_above_hull_meV_per_atom": 75, "magnetic_order": "none"}, "notes_on_the_results": {"notes": ["Within 1.5 eV of the Fermi level the density of states, per eV and atom and averaged over about 0.1 eV, is highest (0.33) at −1.30 eV. Within 1.5 eV of the Fermi level it is lowest (0.29) at +0.75 eV."]}, "run_times": {"this_property": ["Our DFT code, r²SCAN single point with density of states (8 atoms, 1,152 k-points, 6,776-point k-mesh for the density of states): 80 s on 16 vCPUs (AMD EPYC)."]}}